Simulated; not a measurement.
{"formula": "SrCa2Ag2Sn2", "space_group": "R-3m", "property": "optical response and colour of a metal", "method": {"name": "r²SCAN", "program": "dft", "known_error": "In our tests on 21 metals, its reflectance near 633 nm missed the measured one by 4 percentage points in the median, but by 19 to 28 in copper, TiN and AuAl₂, and in an earlier test by 38 in VN."}, "notes": ["The spectrum is that of independent particles, without local fields or spin–orbit coupling. The free electrons' damping isn't calculated, but taken as 0.1 eV. The transitions between bands are smeared by 0.1 eV, and their lifetimes, which would smooth peaks and dips, are left out.", "A reflectance is a flat surface's at normal incidence, and the colour is that of its mirror reflection in daylight. They and ε are means over polarisations. The film is free-standing and has that mean ε, and the sunlight is AM1.5G. The sphere is far smaller than the wavelength, and a value for a range is a mean over photon energy.", "r²SCAN puts the filled d bands of Ag too high, so any transitions from them begin too low, in a true metal by some tenths of an eV."], "caution": "Some of these results are doubtful; see the notes after them.", "structure": {"cell": {"a": 4.923, "c": 28.589}, "sites": [["Sr", "3a", 0, 0, 0], ["Ca", "6c", 0, 0, 0.1284], ["Ag", "6c", 0, 0, 0.4092], ["Sn", "6c", 0, 0, 0.2521]], "relaxed_in": "r²SCAN", "starting_structure": "a calculated one from the Alexandria database"}, "values": {"unscreened_plasma_energy_of_free_electrons_eV": null, "polarisation_of_plasmon_and_onset": "none, as they are those of the mean ε", "lowest_plasmon_eV": null, "interband_onset_eV": null, "reflectance_percent": {"450 nm": 51, "550 nm": 54, "633 nm": 51, "650 nm": 50}, "permittivity_at_633_nm": {"ε1": 18, "ε2": 23}, "interband_ε2": {"0.5 eV": 0.88, "0.75 eV": 0.06, "1 eV": 3.8, "1.25 eV": 9.6, "1.5 eV": 7.6, "2 eV": 23, "3 eV": 12, "5 eV": 4.9}, "colour_CIELAB": {"L*": 78, "a*": -4, "b*": 2, "C*": 5}, "sunlight_absorbed_by_an_opaque_piece_percent": 54, "daylight_through_a_10_nm_film_percent": 17, "width_of_hyperbolic_range_eV": 0.0, "absorption_of_a_small_sphere_in_water_um2_per_um3": {"400 to 700 nm": 13, "700 to 1350 nm": 2.1}, "mean_interband_ε2_from_800_to_2500_nm": 4.6}, "ground_state": {"method": "r²SCAN", "program": "dft", "energy_above_hull_meV_per_atom": 30, "magnetic_order": "none"}, "notes_on_the_results": {"notes": ["In this method it is a semimetal, whose few free carriers depend on how the Fermi level is smeared. Their plasma energy comes out about 1.2 eV (1.2 across c and 1.1 along c), which is too rough to count as a value, and the plasmon gets none either.", "Up to 8 eV, the mean ε₂ of the transitions between bands has a local peak of 26 at 2.2 eV. It is already over 1 at 0.3 eV, the lowest energy that is looked at, so no onset is given. But it falls under 1 higher up. Counting only energies below 5 eV, it stays there longest from 0.49 eV, and that stretch ends at 0.92 eV.", "At 633 nm, by axis, ε is 17 + 31i across c and 19 + 7.0i along c. Depending on the polarisation, it reflects 56% across c and 41% along c, a contrast of 16 points by the unrounded values.", "The absorption of a small sphere of it in water has no strong, clear peak between 0.5 and 5 eV, but rises to 102 μm² per μm³ by 5 eV. The sphere's plasmon needs ε₁ near −3.5 and a small ε₂.", "From 2.37 eV to 3.03 eV, ε₁ is negative for one polarisation and positive for another, and that is the widest of several such stretches. But to count as hyperbolic it has to be larger in size than ε₂ in both, and no such range is 0.05 eV wide. Within that stretch it comes nearest at 2.74 eV, where ε is −4.7 + 15i across c and 4.1 + 13i along c."]}, "run_times": {"this_property": ["r²SCAN single point with independent-particle optics (7 atoms, 392 k-points, 119 bands, k·p interpolation between the k-points): 67 s on 4 vCPUs (AMD EPYC)."]}}